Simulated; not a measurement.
{"formula": "InSbO4", "space_group": "P2_1/c", "property": "relaxed structure and formation energy", "method": {"name": "r²SCAN", "program": "dft", "known_error": "On oxides and halides in our tests, it missed measured formation enthalpies by 0.07 eV per atom and volumes by 1% on average. Its competing phases and elements may have used any of our builds. Put on one zero, their energies agreed within 0.13 meV per atom in nine of ten, but about one magnetic run in fifty ended in another state."}, "notes": ["A learned potential took the relaxation's first steps, and DFT finished it. No distortion of lower symmetry was looked for, except any that an order of spins or orbitals brings, so the crystal may be unstable against one.", "The values with spin–orbit coupling rest on a further run, with no atom moved. All the others leave it out.", "The hull is built from a list of measured and predicted phases of these elements, in the same method. Most of those were relaxed by a learned potential and then loosely by DFT, which in a few left the potential's cell as it was.", "A label such as O1 counts that element's sites, in the structure's order.", "The relaxed crystal is itself among the listed phases, one from the Materials Project.", "The gap of an oxide of Zn, Cd, In or tetravalent Sn in r²SCAN is often half the real one."], "structure": {"cell": {"a": 7.516, "b": 5.245, "c": 7.434, "beta": 100.9}, "sites": [["In", "4e", 0.1587, 0.2427, 0.3575], ["Sb", "4e", 0.3311, 0.7478, 0.1854], ["O", "4e", 0.1001, 0.5698, 0.1861], ["O", "4e", 0.193, 0.0547, 0.1032], ["O", "4e", 0.3221, 0.6039, 0.9364], ["O", "4e", 0.4335, 0.0776, 0.8061]], "relaxed_in": "r²SCAN", "before_relaxation": {"source": "a calculated one from the Materials Project", "space_group": "P2_1/c", "cell": {"a": 7.522, "b": 5.245, "c": 7.433, "beta": 100.84}, "sites": [["In", "4e", 0.1583, 0.2418, 0.3587], ["Sb", "4e", 0.3314, 0.7473, 0.1859], ["O", "4e", 0.1005, 0.5686, 0.1858], ["O", "4e", 0.1928, 0.054, 0.1038], ["O", "4e", 0.3225, 0.6046, 0.9365], ["O", "4e", 0.4334, 0.0783, 0.8062]]}}, "values": {"formation_energy_eV_per_atom": -1.711, "energy_above_hull_meV_per_atom": 12, "cohesive_energy_eV_per_atom": 4.43, "band_gap_eV": 1.91, "gap_is_direct": true, "least_direct_gap_eV": 1.91, "density_g_per_cm3": 6.94, "volume_Å3_per_atom": 11.99, "magnetic_order": "none", "formation_energy_with_spin_orbit_eV_per_atom": -1.703, "band_gap_with_spin_orbit_eV": 1.91, "least_direct_gap_with_spin_orbit_eV": 1.91, "dimensions_of_bonding": 3, "is_polar": false, "nearest_neighbours_Å": {"Sb–O": 1.95, "In–O": 2.09}, "neighbours": {"In": "6 O at 2.09 to 2.37 Å [InO₆ octahedron, uneven bonds, angles 71 to 108°]", "Sb": "6 O at 1.95 to 2.03 Å [SbO₆ octahedron, angles 82 to 97°]", "O1": "1 Sb at 1.97 Å and 2 In at 2.11 and 2.13 Å", "O2": "1 Sb at 1.95 Å and 2 In at 2.09 and 2.19 Å", "O3": "2 Sb at 1.99 and 2.03 Å and 1 In at 2.21 Å", "O4": "2 Sb at 1.98 and 2.01 Å (132° apart) and 1 In at 2.37 Å"}, "shortest_distances_of_other_pairs_Å": {"In–Sb": 3.27, "Sb–Sb": 3.65, "In–In": 3.7}, "lowest_mixture_of_other_formulas": [{"formula": "In11Sb3O24", "space_group": "P1", "share_of_atoms": 0.576, "formation_energy_eV_per_atom": -1.772, "structure_is_from": "the Materials Project"}, {"formula": "Sb2O5", "space_group": "C2/c", "share_of_atoms": 0.424, "formation_energy_eV_per_atom": -1.415}], "energy_above_that_mixture_meV_per_atom": -91}, "measured": ["Measured on InSbO4 (tetragonal, P42/mnm): density 6.89 g/cm³ (calculated from lattice parameters)."], "notes_on_the_results": {"notes": ["Through its 6 O, In shares edges with 2 Sb, and corners with 4 In (In–O–In 121°) and 4 Sb. Through its 6 O, Sb shares edges with 2 In, and corners with 4 In and 4 Sb (Sb–O–Sb 132 to 135°).", "The formation energy is relative to tetragonal In, rhombohedral Sb and O₂ molecules.", "The crystal lies 12 meV per atom above another structure of this formula, one from Alexandria in space group P2_1/c too but with its atoms arranged differently. That structure has a formation energy of −1.723 eV per atom and 12.2 Å³ per atom, and is listed with 12 atoms in its primitive cell. On its own mesh of k-points, that structure's gap is 1.7 eV in r²SCAN.", "No moments survive from a start with parallel spins.", "The band gap is direct, at Γ."]}, "run_times": {"relaxation_and_ground_state": ["The learned potential PET-MAD, first guess at the structure, which DFT may not use (24 atoms): 14 s on 4 vCPUs (AMD EPYC).", "r²SCAN single point, 2 runs (24 atoms): 8 s (24 k-points) and 21 s (32 k-points, spin-polarised) on 4 vCPUs.", "r²SCAN single point (24 atoms, 128 k-points): 9 s on 16 vCPUs (AMD EPYC).", "r²SCAN relaxation (24 atoms, 32 k-points, 5 steps): 9 s on 16 vCPUs (AMD EPYC).", "r²SCAN single point with band energies (24 atoms, 32 k-points, bands at 101 k-points): 12 s on 16 vCPUs (AMD EPYC).", "r²SCAN single point with band energies (24 atoms, 32 k-points, bands at 5 k-points): 14 s on 4 vCPUs (Intel Xeon).", "r²SCAN+SOC single point with band energies (24 atoms, 24 k-points, bands at 14 k-points): 13 s on 16 vCPUs (AMD EPYC).", "Together these used 15 vCPU-minutes."]}}